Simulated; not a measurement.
{"formula": "C7H3NO6U", "space_group": "P2_12_12_1", "property": "effective masses", "method": {"name": "r²SCAN+rVV10 without spin–orbit coupling or phonons, as the bare bands' conductivity masses, averaged over each edge's carriers at 300 K", "program": "The DFT code and BoltzTraP2 26.3.1"}, "notes": ["A carrier's mass is the harmonic mean over directions.", "The distance to the next band is the least at one k-point, among the states within 0.1 eV of the edge.", "A density-of-states mass gives the effective density of states at 300 K, and can lie under the conductivity mass where a band isn't parabolic.", "Values are capped at 50 mₑ. A heavier mass is only rough, and the interpolation's noise can make it far too light.", "In reality an actinide's 5f bands are much changed by spin–orbit coupling and by correlation, which are left out, so the figures for any edge that is made of them are only a rough guide.", "Coordinates of k are in the reciprocal axes of the conventional cell.", "The remaining notes are on the crystal's structure and ground state.", "Where empty 5f levels set the gap, that in r²SCAN+rVV10 can be far narrower than a hybrid functional's, and we haven't tested it against measurement.", "With spin–orbit coupling a gap in r²SCAN+rVV10 is usually too narrow, so it needn't be nearer the real one than the gap without."], "caution": "Some of these results are doubtful; see the notes after them.", "structure": {"cell": {"a": 5.395, "b": 8.446, "c": 19.752}, "sites": [["U", "4a", 0.0448, 0.2365, 0.3735], ["C", "4a", 0.0002, 0.3026, 0.9347], ["C", "4a", 0.0166, 0.7116, 0.6238], ["C", "4a", 0.0917, 0.2672, 0.8169], ["C", "4a", 0.1257, 0.4459, 0.9318], ["C", "4a", 0.1508, 0.5596, 0.9895], ["C", "4a", 0.1701, 0.5106, 0.2585], ["C", "4a", 0.2127, 0.4122, 0.8186], ["O", "4a", 0.0528, 0.5277, 0.0457], ["O", "4a", 0.0778, 0.3756, 0.2676], ["O", "4a", 0.1765, 0.5814, 0.2026], ["O", "4a", 0.1818, 0.8675, 0.8513], ["O", "4a", 0.2289, 0.3164, 0.4766], ["O", "4a", 0.2235, 0.8496, 0.1081], ["N", "4a", 0.2296, 0.4987, 0.8749], ["H", "4a", 0.0831, 0.7659, 0.518], ["H", "4a", 0.0843, 0.2016, 0.7699], ["H", "4a", 0.1126, 0.5993, 0.6234]], "relaxed_in": "r²SCAN+rVV10", "starting_structure": "a measured one from the Crystallography Open Database"}, "values": {"electron_mass_mₑ": "over 50", "electron_masses_by_direction_mₑ": {"along b": "over 50", "along c": "over 50", "along a": "over 50"}, "electron_density_of_states_mass_mₑ": 41, "effective_density_of_conduction_states_at_300_K_per_cm3": 6.5e+21, "conduction_bottom_at": "Γ", "distance_to_the_next_conduction_band_eV": 0.0, "hole_mass_mₑ": 10, "hole_masses_by_direction_mₑ": {"along a": 6.9, "along b": 7.2, "along c": "over 50"}, "hole_density_of_states_mass_mₑ": 8.1, "effective_density_of_valence_states_at_300_K_per_cm3": 5.8e+20, "valence_top_at": "zone-boundary point k = (0.5, 0, 0.5)", "distance_to_the_next_valence_band_eV": 0.0}, "ground_state": {"method": "r²SCAN+rVV10", "program": "dft", "energy_above_hull_meV_per_atom": 175, "magnetic_order": "none"}, "notes_on_the_results": {"notes": ["The conduction band comes within 0.02 eV of its bottom at the zone-boundary point k = (0.5, 0, 0.5) too.", "Electrons, whose edge lies at Γ: 250 mₑ along b, 520 along c and 2100 along a, with a harmonic mean of 470. Their band comes within 0.02 eV of that edge at the zone-boundary point k = (0.5, 0, 0.5), where the gap counts as direct. Their density-of-states mass, with all bands and valleys, is 40.7 mₑ. Two bands meet at the edge, to within 5 meV.", "Holes, whose edge lies at the zone-boundary point k = (0.5, 0, 0.5): 6.92 mₑ along a, 7.18 along b and 110 along c, with a harmonic mean of 10.3. Their density-of-states mass, with all bands and valleys, is 8.14 mₑ. Two bands meet at the edge, to within 5 meV.", "HSE06 puts the valence top at Γ, so the holes' masses may differ from these.", "With spin–orbit coupling the conduction bottom is at a point near k = (0, 0, 0.17), so the electrons' masses may differ from these.", "The remaining notes are on the crystal's structure and ground state.", "The ground state's band edges weren't searched for again with spin–orbit coupling, so its gap with that may be too wide."], "on_the_method": {"known_error": "We have no test on bands as narrow as its electrons' and holes', whose masses depend strongly on the functional, and whose real carriers often hop as small polarons."}}, "run_times": {"this_property": ["r²SCAN+rVV10 single point with band energies, 5 runs (72 atoms, 12 k-points): from 16 s (bands at 1 k-point) to 3.9 min (bands at 320 k-points) on 16 vCPUs (AMD EPYC), summing to 9.2 min.", "BoltzTraP2, band interpolation and Boltzmann transport (72 atoms, 26 bands, 65 irreducible k-points): 5 s on 4 vCPUs (AMD EPYC).", "Together these used 2.5 vCPU-hours."]}}